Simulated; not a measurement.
{"formula": "GeP3", "space_group": "R-3m", "property": "Raman spectrum", "method": {"name": "harmonic modes at Γ, from force constants by displacements in r²SCAN+rVV10", "program": "The DFT code, with our own scripts for the modes and their symmetries", "known_error": "In our tests on 8 metals, half of 23 measured Raman lines were met within 2.1%, but three were 13 to 15% off."}, "notes": ["Only a few kinds of bond are examined in naming a mode's motion, so it may also stretch others.", "The lines' areas aren't calculated.", "The k-points can move a metal's low modes far: in our tests a denser mesh raised one by half in one metal, and made a large imaginary one real in another."], "caution": "Some of these results are doubtful; see the notes after them.", "structure": {"cell": {"a": 7.05, "c": 9.935}, "sites": [["Ge", "6c", 0, 0, 0.2361], ["P", "18h", 0.1589, 0.8411, 0.554]], "relaxed_in": "r²SCAN+rVV10", "starting_structure": "a measured one from the Crystallography Open Database"}, "values": {"lines_allowed_by_symmetry": 7, "strongest_line_cm-1": null, "strongest_line_percent_of_area": null, "strongest_line_efficiency_1e-9_per_cm_per_sr": null, "total_efficiency_1e-9_per_cm_per_sr": null, "lines": [{"frequency_cm-1": 112, "symmetry": "Eg", "kinetic_energy_and_motion": "Ge 80%, P 20%"}, {"frequency_cm-1": 117, "symmetry": "A1g", "kinetic_energy_and_motion": "Ge 89%"}, {"frequency_cm-1": 164, "symmetry": "Eg", "kinetic_energy_and_motion": "P 99%"}, {"frequency_cm-1": 261, "symmetry": "Eg", "kinetic_energy_and_motion": "P 81%, Ge 19%"}, {"frequency_cm-1": 323, "symmetry": "A1g", "kinetic_energy_and_motion": "P 91%"}, {"frequency_cm-1": 404, "symmetry": "Eg", "kinetic_energy_and_motion": "P 100%; stretches P–P"}, {"frequency_cm-1": 419, "symmetry": "A1g", "kinetic_energy_and_motion": "P 99%; stretches P–P"}], "optical_modes_by_where_symmetry_allows_them": {"Raman": "3A1g + 4Eg", "infrared": "2A2u + 3Eu", "neither Raman nor infrared": "A1u + A2g"}}, "ground_state": {"method": "r²SCAN+rVV10", "program": "dft", "energy_above_hull_meV_per_atom": 16, "magnetic_order": "none"}, "notes_on_the_results": {"notes": ["In r²SCAN+rVV10 the crystal has no gap, so any laser would be in resonance.", "A separate calculation of its harmonic spectrum, by frozen waves, found no imaginary mode at its own wavevectors."]}, "run_times": {"this_property": ["r²SCAN+rVV10 finite-difference Γ-point phonons with their ground state (8 atoms, 720 k-points): 57 s on 16 vCPUs (AMD EPYC)."]}}